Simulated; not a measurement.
{"formula": "GdScSi", "space_group": "I4/mmm", "property": "electric field gradients and quadrupole couplings", "method": {"name": "r²SCAN", "program": "dft", "known_error": "In our tests on 74 crystals, none a known magnet or with a U, 83 quadrupole couplings lay typically 10% from the measured ones, but small ones can be far off, and in four salts with nearly degenerate d orbitals Fe's Mössbauer splittings were mostly 1.6 to 3 times too large."}, "notes": ["The gradients are for atoms at rest. Vzz is the tensor's principal value of largest size. A coupling is the size of eQVzz/h, for the isotope's tabulated quadrupole moment Q (Stone, IAEA, INDC(NDS)-0833, 2021).", "Spin–orbit coupling is left out, which can move the gradients at and beside Gd. In our tests it moved some heavy elements' by next to nothing, and Bi's in Bi₂Se₃ by over half.", "The gradient at Gd is less sure than the known error says: in our tests on three metals, Gd's was 0.4 to 1.6 times the measured one.", "The gradients are those of the magnetic state, whose order, uneven filling of the orbitals or slight distortion can give a site a gradient or an asymmetry that the structure's symmetry forbids. Where it makes a site's atoms differ, the largest is given. An NQR line leaves out the hyperfine field of that order, which would split it.", "The remaining notes are on the crystal's structure and ground state.", "r²SCAN can choose the wrong magnetic order in a metal."], "caution": "Some of these results are doubtful; see the notes after them.", "structure": {"cell": {"a": 4.225, "c": 15.597}, "sites": [["Gd", "4e", 0, 0, 0.1784], ["Sc", "4c", 0, 0.5, 0], ["Si", "4e", 0, 0, 0.3759]], "relaxed_in": "r²SCAN", "starting_structure": "a calculated one from the Materials Project"}, "values": {"sites": {"Gd": {"Vzz_1e21_V_per_m2": -4.34, "asymmetry": 0.0, "isotope": "155Gd", "quadrupole_coupling_size_MHz": 133, "highest_NQR_line_MHz": 66.6}, "Sc": {"Vzz_1e21_V_per_m2": 2.11, "asymmetry": 0.91, "Vzz_axis": "at right angles to c", "isotope": "45Sc", "quadrupole_coupling_size_MHz": 11.2, "highest_NQR_line_MHz": 2.19}, "Si": {"Vzz_1e21_V_per_m2": -0.37, "asymmetry": 0.0}}}, "ground_state": {"method": "r²SCAN", "program": "dft", "energy_above_hull_meV_per_atom": 0, "magnetic_order": "ferromagnetic"}, "notes_on_the_results": {"notes": ["At Gd and Si, a coarser mesh of k-points may change the gradient by up to a quarter, or by 0.04 × 10²¹ V/m² where it is small.", "Where the asymmetry is near 1, Vzz's sign and axis say little."]}, "run_times": {"this_property": ["r²SCAN single point with electric field gradients, 2 runs (6 atoms, spin-polarised): 22 s (1,600 k-points) and 33 s (3,087 k-points) on 16 vCPUs (AMD EPYC)."]}}